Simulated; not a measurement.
{"formula": "BAs", "space_group": "F-43m", "property": "a first look at the mean thermal expansion and, from orthorhombic up, each axis's", "method": {"name": "quasi-harmonic phonons in a learned potential, starting from the crystal as relaxed in r²SCAN", "program": "the learned potential PET-OMAD", "settings": {"potential": "PET-OMAD"}, "run_in": "PET-OMAD", "by_quantity": ["bulk modulus: PET-OMAD, Reuss's bound at 300 K, on a structure that the potential relaxed and DFT didn't", "Grüneisen parameter, linear thermal expansion: PET-OMAD, quasi-harmonic to first order, on a structure that the potential relaxed and DFT didn't, at 300 K", "heat capacity: PET-OMAD, quasi-harmonic to first order, at constant pressure, on a structure that the potential relaxed and DFT didn't, at 300 K", "mean linear thermal expansion: PET-OMAD, quasi-harmonic to first order, on a structure that the potential relaxed and DFT didn't"], "in_general": "The potential, not DFT, relaxes the crystal, whose phonons are calculated with it pulled and pushed. Grüneisen's relation gives the expansion, at the volume of 0 K. A potential's phonons can change erratically with strain. Which axis expands most is often wrong. The potential gives the forces and stresses. Our own scripts relax the crystal and take its compliance and force constants by finite differences, phonopy interpolates those, and the scripts sum over the modes.", "caveats": ["This first-order formula was chosen here over the full quasi-harmonic one because it matched measured expansions better, and this crystal may have been among those compared."]}, "structure": {"cell": {"a": 4.784}, "sites": [["B", "4a", 0, 0, 0], ["As", "4c", 0.25, 0.25, 0.25]], "relaxed_in": "r²SCAN", "starting_structure": "a measured one from the Crystallography Open Database"}, "values": {"mean_linear_thermal_expansion_at_300_K_by_a_learned_potential_in_10⁻⁶/K": 4.1, "mean_linear_thermal_expansion_from_300_to_1000_K_by_a_learned_potential_in_10⁻⁶/K": 5.8, "mean_Grüneisen_parameter_at_300_K_by_a_learned_potential": 0.76, "thermal_pressure_coefficient_at_300_K_by_a_learned_potential_in_MPa/K": 1.6, "Reuss_bulk_modulus_at_300_K_by_a_learned_potential_in_GPa": "129.8 (and 134.2 at 0 K without vibrations)", "heat_capacity_at_constant_pressure_at_300_K_by_a_learned_potential_in_J/(K·mol_of_atoms)": 17.5, "thermal_expansion_along_a_at_300_K_by_a_learned_potential_in_10⁻⁶/K": 4.1, "thermal_expansion_along_b_at_300_K_by_a_learned_potential_in_10⁻⁶/K": 4.1, "thermal_expansion_along_c_at_300_K_by_a_learned_potential_in_10⁻⁶/K": 4.1}, "notes_on_the_results": {"notes": ["Thermal expansion, quasi-harmonic to first order, in the learned potential PET-OMAD, which learned PBEsol. The potential itself relaxed the crystal, to 13.63 Å³ per atom, and every value here is for that structure, which DFT didn't relax. The phonons are on a dense mesh, with the crystal pulled and pushed a little. It leaves out electrons, spins, defects, melting and other changes of phase, and any anharmonicity beyond the modes' shift with strain.", "At 300 K the mean linear coefficient is 4.1 × 10⁻⁶/K. The mean coefficient is 0.9 at 100 K, 2.6 at 200 K, 5.0 at 400 K, 5.6 at 500 K, 6.1 at 700 K, 6.5 at 1000 K and 6.6 at 1300 K, and averages 5.8 from 300 to 1000 K. The modes and the stiffness are kept as at 0 K, so a real crystal's coefficient usually rises further when hot.", "At 300 K the coefficient is the mean Grüneisen parameter, 0.76, times the heat capacity, 2.11 J/(K cm³), over three times the bulk modulus, 130.6 GPa by Reuss's bound, all at the volume that zero-point motion gives at 0 K. The first two multiply to the thermal pressure coefficient, by which the pressure rises at fixed volume: 1.60 MPa/K.", "The lower half of the modes, at 195 cm⁻¹ on average and with 94% of their kinetic energy on As, have a Grüneisen parameter of 0.49, and add 1.8 × 10⁻⁶/K to the mean coefficient. For the upper half (649 cm⁻¹, 94% on B) those are 1.28 and 2.3.", "Zero-point motion changes the static crystal's volume by +0.77%, and warming to 300 K by a further +0.16%. That takes the bulk modulus from the static crystal's 134.2 GPa to 129.8. The heat capacity at 300 K is 17.4 J/(K·mol of atoms) at constant volume, and 17.5 at constant pressure."]}, "run_times": {"this_calculation": ["The learned potential PET-OMAD, relaxation (2 atoms): 10 s on 4 vCPUs (AMD EPYC).", "The learned potential PET-OMAD, relaxation, and quasi-harmonic phonons in supercells (2-atom unit cell): 22 s on 4 vCPUs (AMD EPYC).", "Together these used 2.1 vCPU-minutes."]}}